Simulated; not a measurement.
{"formula": "Ag5InGa2", "space_group": "Immm", "property": "plasma frequency and Fermi velocity", "method": {"name": "r²SCAN", "program": "The DFT code and BoltzTraP2 26.3.1", "known_error": "In our tests on 28 metals, its plasma frequencies missed the measured ones by 13% in the median and were mostly too high, most of all in the magnets Fe and FeSn, at 1.7 and 2.6 times the measured."}, "notes": ["BoltzTraP2 interpolated the bands from 1781 irreducible k-points. The sums over the Fermi surface are at 300 K, without spin–orbit coupling. The plasma frequency is Drude's, unscreened. All electrons are taken to have one mean free path λ, which isn't calculated. Correlations that make electrons heavier are left out."], "structure": {"cell": {"a": 2.97, "b": 8.818, "c": 10.928}, "sites": [["Ag", "2a", 0, 0, 0], ["Ag", "8l", 0, 0.2629, 0.3675], ["In", "2d", 0.5, 0, 0.5], ["Ga", "4i", 0, 0, 0.2429]], "relaxed_in": "r²SCAN", "starting_structure": "a calculated one from the Alexandria database"}, "values": {"plasma_frequency_eV": 6.92, "rms_fermi_velocity_1e5_m_per_s": 10.8, "resistivity_times_mean_free_path_1e-16_ohm_m2": 11.7, "lowest_plasma_frequency_eV": 6.76, "highest_plasma_frequency_eV": 7.21, "resistivity_times_mean_free_path_along_best_axis_1e-16_ohm_m2": 11.3, "resistivity_times_mean_free_path_along_worst_axis_1e-16_ohm_m2": 12.3}, "ground_state": {"method": "r²SCAN", "program": "dft", "energy_above_hull_meV_per_atom": 56, "magnetic_order": "none"}, "notes_on_the_results": {"notes": ["The plasma frequency is 7.21 eV along c, 6.78 along a and 6.76 along b, with a root mean square of 6.92. On their own k-mesh, these sums have 0.28 states per eV and atom at the Fermi level.", "The resistivity times λ is 11.3 × 10⁻¹⁶ Ω m² along c, 11.6 along a and 12.3 along b, with a harmonic mean of 11.7."]}, "run_times": {"this_property": ["r²SCAN single point with band energies (8 atoms, 375 k-points, bands at 102 k-points): 18 s on 4 vCPUs (AMD EPYC).", "r²SCAN single point with band energies, 7 runs (8 atoms, 375 k-points): from 9 s (bands at 259 k-points) to 23 s (bands at 320 k-points) on 16 vCPUs, summing to 1.7 min.", "BoltzTraP2, band interpolation and Boltzmann transport, 4 runs (8 atoms, 4 bands): from 9 s (612 irreducible k-points) to 20 s (1,781 irreducible k-points) on 4 vCPUs (Intel Xeon), summing to 54 s.", "Together these used 33 vCPU-minutes."]}}